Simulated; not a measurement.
{"formula": "Li2SrBr4", "space_group": "C2/m", "property": "spin–orbit splittings at the band edges", "method": {"name": "r²SCAN with spin–orbit coupling", "program": "dft", "known_error": "In our tests on 11 semiconductors with no atom heavier than tellurium, r²SCAN's split-off energies were typically 5% under the measured ones (in Carrier and Wei, arXiv:cond-mat/0403409), while its gaps are usually too narrow, and its spin splittings have had only one test against measurement (Sakano et al., arXiv:1205.3005)."}, "notes": ["The bands, and so the gap, were made self-consistent with spin–orbit coupling, with no atom moved.", "The crystal has an inversion, which with time reversal keeps every level twofold, so no band's spins are split.", "The remaining notes are on the crystal's structure and ground state.", "The gap of a halide in r²SCAN+rVV10 is typically 25 to 35% too narrow, by our tests."], "caution": "Some of these results are doubtful; see the notes after them.", "structure": {"cell": {"a": 13.768, "b": 4.494, "c": 6.94, "beta": 104}, "sites": [["Li", "4i", 0.3173, 0, 0.402], ["Sr", "2a", 0, 0, 0], ["Br", "4i", 0.1332, 0, 0.4232], ["Br", "4i", 0.3702, 0, 0.0858]], "relaxed_in": "r²SCAN+rVV10", "starting_structure": "a calculated one from the Alexandria database"}, "values": {"r²SCAN_gap_without_the_coupling_eV": 5.29, "r²SCAN_gap_with_the_coupling_eV": 5.19, "valence_top_at": "Γ", "conduction_bottom_at": "Γ", "valence_spin_splitting_meV": 0, "valence_spin_splitting_coefficient_α_eV_Å": 0, "conduction_spin_splitting_meV": 0, "conduction_spin_splitting_coefficient_α_eV_Å": 0}, "ground_state": {"method": "r²SCAN+rVV10", "program": "dft", "energy_above_hull_meV_per_atom": 53, "magnetic_order": "none"}, "notes_on_the_results": {"notes": ["Without the coupling, the valence edge at Γ has three levels within 255 meV. With it, the second pair of levels there lies 197 meV lower than the first, and the third 417 meV lower. The closest fit to one threefold level has a split-off energy of 265 meV. That doesn't count as a value, since without the coupling another level lies only 96 meV beyond them, and may be among those pairs.", "Without the coupling, the conduction edge isn't a threefold level that lies clear of the other bands, so it gets no split-off energy.", "The remaining notes are on the crystal's structure and ground state.", "Learned potentials relaxed some other structures of this formula and put them higher, and DFT didn't calculate them, so one may still be lower."]}, "run_times": {"this_property": ["r²SCAN single point, 2 runs (7 atoms): 4 s (50 k-points) and 7 s (225 k-points) on 4 vCPUs (AMD EPYC).", "r²SCAN single point with band energies, 2 runs (7 atoms, 50 k-points): 4 s (bands at 5 k-points) and 9 s (bands at 97 k-points) on 4 vCPUs (AMD EPYC).", "r²SCAN+SOC single point with band energies (7 atoms, 50 k-points, with a search for the band edges over many further k-points): 4 s on 16 vCPUs (AMD EPYC).", "Together these used 2.7 vCPU-minutes."]}}